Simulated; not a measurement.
{"formula": "Hf2TiAs3", "space_group": "P-3m1", "property": "plasma frequency and Fermi velocity", "method": {"name": "r²SCAN", "program": "The DFT code and BoltzTraP2 26.3.1", "known_error": "In our tests on 28 metals, its plasma frequencies missed the measured ones by 13% in the median and were mostly too high, most of all in the magnets Fe and FeSn, at 1.7 and 2.6 times the measured."}, "notes": ["BoltzTraP2 interpolated the bands from 5521 irreducible k-points. The sums over the Fermi surface are at 300 K, without spin–orbit coupling, averaged over magnetic domains. The plasma frequency is Drude's, unscreened. All electrons are taken to have one mean free path λ, which isn't calculated. Correlations that make electrons heavier are left out.", "These are the figures of the magnetic order that is given, and can change much with that order.", "The remaining notes are on the crystal's structure and ground state.", "A non-collinear magnetic order, of which none was calculated, may be lower."], "caution": "The crystal's structure or ground state is in some doubt; see the notes after the results.", "values": {"plasma_frequency_eV": 3.58, "rms_fermi_velocity_1e5_m_per_s": 4.71, "resistivity_times_mean_free_path_1e-16_ohm_m2": 19.8, "lowest_plasma_frequency_eV": 3.5, "highest_plasma_frequency_eV": 3.73, "resistivity_times_mean_free_path_along_best_axis_1e-16_ohm_m2": 17.9, "resistivity_times_mean_free_path_along_worst_axis_1e-16_ohm_m2": 20.9}, "structure": {"cell": {"a": 3.784, "c": 9.225}, "sites": [["Hf", "2d", "1/3", "2/3", 0.326], ["Ti", "1a", 0, 0, 0], ["As", "1b", 0, 0, 0.5], ["As", "2d", "1/3", "2/3", 0.8422]], "relaxed_in": "r²SCAN", "starting_structure": "a calculated one from the Alexandria database"}, "ground_state": {"method": "r²SCAN", "program": "dft", "energy_above_hull_meV_per_atom": 89, "magnetic_order": "antiferromagnetic"}, "notes_on_the_results": {"notes": ["The plasma frequency is 3.50 eV in the ab plane and 3.73 along c, with a root mean square of 3.58. On their own k-mesh, these sums have 0.42 states per eV and atom at the Fermi level.", "The resistivity times λ is 20.9 × 10⁻¹⁶ Ω m² in the ab plane and 17.9 along c, with a harmonic mean of 19.8.", "The remaining notes are on the crystal's structure and ground state.", "Only some starts reach its moments, and DFT often gives such a metal moments that the real one lacks, so this one's may not be real."]}, "run_times": {"this_property": ["r²SCAN single point with band energies, 17 runs (12 atoms, 405 k-points, spin-polarised): from 25 s (bands at 86 k-points) to 95 s (bands at 789 k-points) on 16 vCPUs, summing to 17 min.", "BoltzTraP2, band interpolation and Boltzmann transport, 4 runs (12 atoms, 16 bands): from 4 s (86 irreducible k-points) to 19 s (1,897 irreducible k-points) on 4 vCPUs (Intel Xeon), summing to 35 s.", "BoltzTraP2, band interpolation and Boltzmann transport (12 atoms, 16 bands, 5,521 irreducible k-points): 96 s on 32 vCPUs (AMD EPYC).", "Together these used 5.4 vCPU-hours."]}}